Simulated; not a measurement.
{"material": "amorphous SiO₂/largely crystalline HfO₂ with an oxide layer of 75% Sc and 25% Ga", "family": "dipole layers between amorphous silica and largely crystalline hafnia", "design": {"dopant": "Ga", "codopant": "Sc", "share": 75}, "added_cations_1e14_per_cm2": {"Ga": 1.81, "Sc": 5.44}, "method": "Learned potentials made this structure. NEP89 quenched the two films, and PET-MAD relaxed them, and then, with every mass set to 25 u, melted the middle of the stack at 5000 K, held it at 3200 K for 4.5 ps, cooled it to 1400 K in 9 ps and then to 100 K, and relaxed it. r²SCAN at 500 eV (PAW, Γ point, dipole correction) then relaxed it for up to 12 steps, towards 0.12 eV/Å. Atoms tagged 0 stayed where the potentials put them, and those tagged 2 moved as one body. The undoped stacks' and crystalline oxides' values were calculated beforehand in the DFT code, with the same PAW files. A threshold shift is the vacuum step of a blank, which is the same stack with a layer of HfO₂, less this stack's.", "check_against_measurements": "This method missed its check: for six elements, differences between mean shifts were 0.32 V off, where 0.25 was allowed and predicting no change gives 0.44. That supports a large change's direction, and not its size. The other quantities are unchecked. No measured shift was compared for Ga. Measured with Sc alone, in other stacks: −0.05 V for a whole film of its oxide, with fixed charge taken out (Adachi et al., ECS Transactions 11(4), 157, 2007).", "limits": "There is no silicon channel, gate metal or fixed charge, and the layer was put at the interface by hand. The potentials have no explicit long-range electrostatics. PET-MAD's energies favour large dipoles more than r²SCAN's do, so it probably exaggerates differences between layers. The slab's free faces can set its gap. The melt's height is fixed by an assumed volume for each oxide, which the added thickness mostly repeats.", "note": "This is one small glass. Its step scatters from glass to glass by 0.6 to 1.2 V, depending on the layer, so only the mean of many is a prediction. A state's shares are as the DFT code divides it among the atoms, and another division would give other shares.", "zero_of_the_shifts": "The blank only adds HfO₂ to HfO₂, which should shift nothing, yet its vacuum step lies 0.26 ± 0.05 V from that of the stack with no layer, for an unknown cause. So the zero of these shifts is unsure by about that much, and those from the blank were mostly more negative than the measured ones. This layer's mean shift is negative from the blank and positive from the stack with no layer, so the calculation doesn't show which way it moves a threshold.", "threshold_shift_of_all_cells_V": {"mean": -0.206, "standard_error": 0.065, "cells": 125, "mean_from_the_stack_with_no_layer": 0.062}, "r2SCAN": {"vacuum_step_hafnia_less_silica_eV": -0.984, "slab_gap_eV": 4.019, "highest_filled_state_shares": {"O": 0.94, "Si": 0.02, "Hf": 0.0, "Sc": 0.03, "Ga": 0.0}, "lowest_empty_state_shares": {"O": 0.36, "Si": 0.0, "Hf": 0.33, "Sc": 0.3, "Ga": 0.0}, "threshold_shift_V": -0.838, "largest_force_left_eV_per_angstrom": 0.093, "dopants": {"Ga": {"effective_coordination_number": 4.37, "oxygen_bond_angstrom": 1.887, "share_of_its_oxygens_on_Si": 0.0, "share_of_its_oxygens_on_Hf": 1.0}, "Sc": {"effective_coordination_number": 4.76, "oxygen_bond_angstrom": 2.074, "share_of_its_oxygens_on_Si": 0.4, "share_of_its_oxygens_on_Hf": 0.72}}, "Si_O_Si_bridges": 42, "oxygens_on_one_Si": 12, "O_O_bonds": 0}, "structure_from_the_learned_potentials": {"cell_angstrom": [10.5, 10.5, 28.0], "elements": "O O Si O O O O O O Si Si Si Si O O Si O Si O O O Si Si O O Si O O Si O O O O Si O Si Si O O Si O O O O O O O O Si O O O Si O O O O Si Si Si Si O Si Si O O O O O Si O O Hf O O Hf O Hf Hf O O O Hf Hf O O Hf O Hf O Hf O O O Hf O Hf O O O O O Hf O O O O O O O O O O O O O O O O Hf O O Hf Hf O O O Hf O O Hf Hf O O O Hf O O Hf Hf O Hf Hf Hf Sc O O O O O Ga O Sc Sc O Ga Sc O O O Sc O Sc O", "tags": "11001001010010001110111011101010100111100110100101100101011000010011101021212121212121112222221211111221222211121111211111121122221122221221212211111111111111111111", "positions_angstrom": [[9.503, 3.468, 11.778], [4.489, 8.772, 9.62], [0.344, 5.976, 5.949], [9.718, 9.804, 5.137], [4.317, 4.111, 10.332], [4.152, 6.838, 7.636], [7.251, 0.693, 5.022], [9.737, 5.657, 10.671], [0.529, 8.757, 7.256], [6.496, 0.796, 10.625], [0.458, 9.596, 8.628], [3.5, 6.407, 6.209], [7.254, 5.388, 13.214], [6.832, 5.11, 6.499], [0.654, 3.058, 7.68], [5.507, 4.121, 6.367], [7.076, 10.37, 9.467], [9.32, 8.755, 11.064], [7.862, 5.791, 8.849], [6.113, 8.684, 7.641], [1.572, 4.51, 10.965], [5.496, 3.339, 9.486], [8.213, 6.17, 10.399], [4.323, 5.068, 5.752], [1.709, 1.882, 10.012], [1.829, 0.398, 10.758], [3.033, 2.946, 12.395], [5.189, 3.599, 7.875], [0.496, 2.07, 8.943], [5.562, 2.706, 5.495], [7.239, 5.565, 11.595], [8.28, 10.356, 7.225], [7.69, 1.599, 11.397], [6.818, 10.139, 7.908], [4.544, 0.043, 5.105], [3.141, 4.335, 11.488], [2.619, 2.728, 13.935], [5.702, 10.28, 11.632], [9.7, 9.288, 9.578], [5.759, 1.071, 5.659], [3.595, 9.379, 7.256], [6.03, 6.093, 14.092], [5.378, 1.78, 9.971], [9.48, 6.137, 6.878], [0.75, 0.451, 11.927], [8.721, 3.647, 7.229], [3.735, 7.748, 5.247], [1.698, 9.599, 9.73], [0.486, 8.895, 5.622], [9.507, 2.317, 9.548], [8.078, 7.75, 10.658], [1.92, 6.02, 6.426], [4.563, 8.34, 8.06], [3.811, 1.919, 14.688], [1.916, 9.595, 5.177], [7.134, 3.549, 9.886], [0.292, 7.362, 5.052], [4.339, 9.404, 11.086], [8.449, 2.852, 10.645], [8.717, 0.44, 5.754], [3.476, 9.358, 5.627], [0.119, 4.393, 5.47], [10.071, 3.192, 6.464], [0.122, 4.757, 11.711], [9.642, 1.796, 5.752], [0.574, 0.648, 8.252], [10.402, 7.909, 11.924], [3.335, 0.173, 11.331], [10.156, 9.916, 14.634], [8.234, 5.179, 7.366], [8.785, 9.73, 12.281], [5.866, 0.78, 7.255], [6.627, 5.699, 21.452], [7.801, 4.576, 16.443], [4.878, 6.812, 21.161], [0.448, 1.978, 16.309], [6.626, 4.326, 22.924], [5.893, 1.792, 18.006], [1.379, 3.035, 22.552], [0.74, 0.108, 16.989], [3.129, 4.326, 22.922], [3.063, 6.972, 15.141], [8.378, 8.286, 22.548], [4.859, 9.378, 18.856], [1.38, 9.541, 20.965], [1.146, 5.323, 16.83], [7.373, 6.576, 15.854], [7.601, 1.29, 16.87], [3.127, 5.699, 21.449], [3.127, 9.576, 22.924], [10.128, 0.452, 21.448], [10.128, 4.329, 22.924], [3.128, 1.885, 22.978], [6.628, 7.135, 22.977], [1.377, 9.778, 18.835], [1.379, 4.29, 20.968], [9.959, 8.97, 16.436], [10.084, 5.336, 19.284], [0.145, 7.431, 15.272], [8.48, 9.631, 17.759], [1.23, 2.018, 14.33], [8.376, 4.29, 20.969], [8.378, 3.035, 22.551], [10.306, 0.406, 19.403], [10.128, 1.887, 22.976], [3.127, 7.135, 22.974], [4.878, 1.564, 21.161], [10.128, 7.138, 22.976], [8.141, 8.447, 15.418], [7.25, 3.837, 13.622], [2.672, 4.161, 14.78], [8.376, 9.54, 20.964], [3.384, 8.265, 18.039], [6.706, 0.956, 14.4], [7.389, 2.885, 18.843], [2.981, 5.334, 19.312], [8.377, 6.815, 21.16], [0.194, 8.295, 18.278], [4.385, 3.052, 18.408], [8.279, 4.639, 18.458], [4.395, 5.336, 17.078], [6.595, 0.436, 19.383], [1.364, 5.883, 14.957], [6.627, 0.45, 21.451], [5.807, 7.677, 16.448], [6.424, 8.187, 19.211], [10.127, 9.578, 22.917], [1.379, 8.285, 22.548], [4.877, 9.537, 20.967], [1.379, 1.567, 21.161], [8.311, 8.206, 19.088], [1.251, 4.435, 18.58], [4.879, 4.288, 20.966], [6.629, 1.885, 22.977], [6.628, 9.576, 22.923], [4.878, 8.283, 22.55], [9.981, 2.939, 17.887], [8.378, 1.566, 21.16], [3.127, 0.45, 21.452], [3.839, 3.525, 16.401], [1.377, 6.815, 21.159], [7.476, 2.673, 15.241], [10.127, 5.701, 21.452], [4.879, 3.034, 22.55], [4.315, 7.007, 13.515], [8.354, 6.757, 17.687], [5.201, 0.007, 17.233], [3.563, 5.551, 12.438], [6.528, 5.395, 19.275], [8.43, 6.275, 13.948], [4.045, 7.142, 16.742], [0.474, 5.219, 13.23], [9.495, 8.128, 13.639], [6.531, 9.788, 15.819], [9.388, 2.134, 15.019], [4.772, 4.781, 19.008], [4.975, 0.507, 13.626], [3.187, 0.109, 19.335], [2.045, 2.878, 17.229], [4.063, 8.302, 12.149], [9.914, 0.791, 13.278], [5.084, 9.382, 14.527], [8.608, 1.223, 18.643], [5.672, 2.857, 16.222]]}, "structure_after_r2SCAN": {"cell_angstrom": [10.5, 10.5, 28.0], "elements": "O O Si O O O O O O Si Si Si Si O O Si O Si O O O Si Si O O Si O O Si O O O O Si O Si Si O O Si O O O O O O O O Si O O O Si O O O O Si Si Si Si O Si Si O O O O O Si O O Hf O O Hf O Hf Hf O O O Hf Hf O O Hf O Hf O Hf O O O Hf O Hf O O O O O Hf O O O O O O O O O O O O O O O O Hf O O Hf Hf O O O Hf O O Hf Hf O O O Hf O O Hf Hf O Hf Hf Hf Sc O O O O O Ga O Sc Sc O Ga Sc O O O Sc O Sc O", "tags": "11001001010010001110111011101010100111100110100101100101011000010011101021212121212121112222221211111221222211121111211111121122221122221221212211111111111111111111", "positions_angstrom": [[9.405, 3.38, 11.726], [4.446, 8.751, 9.599], [0.344, 5.976, 5.949], [9.718, 9.804, 5.137], [4.23, 4.018, 10.311], [4.152, 6.838, 7.636], [7.251, 0.693, 5.022], [9.613, 5.561, 10.61], [0.529, 8.757, 7.256], [6.416, 0.706, 10.637], [0.458, 9.596, 8.628], [3.5, 6.407, 6.209], [7.054, 5.164, 13.089], [6.832, 5.11, 6.499], [0.654, 3.058, 7.68], [5.507, 4.121, 6.367], [7.055, 10.328, 9.472], [9.225, 8.668, 10.976], [7.77, 5.739, 8.812], [6.113, 8.684, 7.641], [1.46, 4.448, 10.856], [5.431, 3.266, 9.478], [8.1, 6.091, 10.357], [4.323, 5.068, 5.752], [1.666, 1.857, 10.025], [1.751, 0.368, 10.755], [2.85, 2.845, 12.3], [5.189, 3.599, 7.875], [0.47, 2.065, 8.941], [5.562, 2.706, 5.495], [7.077, 5.485, 11.496], [8.28, 10.356, 7.225], [7.636, 1.497, 11.386], [6.818, 10.139, 7.908], [4.544, 0.043, 5.105], [3.017, 4.256, 11.432], [2.373, 2.525, 13.796], [5.594, 10.162, 11.594], [9.676, 9.247, 9.533], [5.759, 1.071, 5.659], [3.595, 9.379, 7.256], [5.842, 5.878, 13.965], [5.313, 1.702, 9.972], [9.48, 6.137, 6.878], [0.592, 0.35, 11.83], [8.721, 3.647, 7.229], [3.735, 7.748, 5.247], [1.698, 9.575, 9.715], [0.486, 8.895, 5.622], [9.456, 2.25, 9.505], [7.984, 7.676, 10.559], [1.92, 6.02, 6.426], [4.563, 8.34, 8.06], [3.507, 1.628, 14.547], [1.916, 9.595, 5.177], [7.074, 3.455, 9.861], [0.292, 7.362, 5.052], [4.208, 9.338, 11.05], [8.378, 2.744, 10.603], [8.717, 0.44, 5.754], [3.476, 9.358, 5.627], [0.119, 4.393, 5.47], [10.071, 3.192, 6.464], [0.016, 4.656, 11.621], [9.642, 1.796, 5.752], [0.574, 0.648, 8.252], [10.288, 7.807, 11.838], [3.241, 0.133, 11.39], [9.914, 9.702, 14.528], [8.234, 5.179, 7.366], [8.612, 9.595, 12.179], [5.866, 0.78, 7.255], [6.375, 5.232, 21.28], [7.53, 4.207, 16.264], [4.626, 6.346, 20.99], [0.191, 1.649, 16.129], [6.374, 3.859, 22.753], [5.644, 1.396, 17.825], [1.128, 2.569, 22.381], [0.517, -0.201, 16.863], [2.877, 3.86, 22.751], [2.875, 6.736, 15.052], [8.126, 7.819, 22.376], [4.64, 8.981, 18.682], [1.129, 9.074, 20.794], [0.886, 5.011, 16.71], [7.163, 6.26, 15.728], [7.339, 0.86, 16.65], [2.875, 5.232, 21.278], [2.875, 9.109, 22.752], [9.876, -0.014, 21.276], [9.876, 3.862, 22.753], [2.876, 1.419, 22.807], [6.376, 6.668, 22.805], [1.16, 9.389, 18.672], [1.127, 3.823, 20.797], [9.743, 8.68, 16.303], [9.822, 4.919, 19.131], [-0.04, 7.201, 15.117], [8.227, 9.224, 17.651], [0.963, 1.834, 14.164], [8.124, 3.824, 20.798], [8.126, 2.568, 22.38], [10.046, -0.026, 19.245], [9.876, 1.42, 22.805], [2.875, 6.668, 22.803], [4.626, 1.097, 20.99], [9.876, 6.671, 22.804], [7.928, 8.137, 15.285], [6.984, 3.594, 13.434], [2.459, 3.914, 14.69], [8.124, 9.073, 20.792], [3.143, 7.869, 17.922], [6.386, 0.682, 14.232], [7.162, 2.446, 18.643], [2.737, 4.902, 19.144], [8.125, 6.348, 20.989], [0.016, 7.92, 18.055], [4.128, 2.637, 18.245], [8.046, 4.21, 18.272], [4.178, 4.963, 16.924], [6.327, 0.009, 19.2], [1.2, 5.65, 14.88], [6.376, -0.017, 21.28], [5.6, 7.336, 16.356], [6.172, 7.746, 19.085], [9.875, 9.112, 22.746], [1.127, 7.819, 22.377], [4.626, 9.07, 20.796], [1.127, 1.1, 20.99], [8.044, 7.774, 18.961], [0.996, 4.046, 18.416], [4.627, 3.821, 20.795], [6.377, 1.418, 22.806], [6.376, 9.11, 22.752], [4.626, 7.816, 22.379], [9.709, 2.567, 17.698], [8.126, 1.099, 20.989], [2.876, -0.017, 21.281], [3.597, 3.162, 16.262], [1.126, 6.348, 20.988], [7.197, 2.389, 15.044], [9.875, 5.234, 21.281], [4.627, 2.568, 22.378], [4.18, 6.962, 13.471], [8.125, 6.343, 17.55], [4.945, -0.376, 17.048], [3.411, 5.46, 12.401], [6.285, 4.943, 19.099], [8.261, 5.978, 13.848], [3.852, 6.771, 16.642], [0.348, 5.081, 13.14], [9.304, 7.891, 13.526], [6.36, 9.509, 15.671], [9.105, 1.854, 14.854], [4.526, 4.364, 18.845], [4.646, 0.171, 13.542], [2.97, -0.297, 19.172], [1.777, 2.537, 17.061], [3.824, 8.221, 12.057], [9.691, 0.602, 13.163], [4.903, 8.991, 14.379], [8.354, 0.772, 18.452], [5.424, 2.491, 16.07]]}, "run_times": ["melt and quench of 2 cells with the learned potential PET-MAD, 64 runs (164 atoms): 4,152 to 5,146 s each on 4 vCPUs (AMD EPYC).", "r²SCAN relaxation, 127 runs (164 atoms): 97 to 1,127 s each on 16 vCPUs (AMD EPYC, Intel Xeon).", "HSE06 single point, 4 runs (164 atoms): 407 to 981 s each on 16 vCPUs (AMD EPYC, Intel Xeon)."]}